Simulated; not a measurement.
{"formula": "KLiVF6", "space_group": "C2", "property": "band gap", "method": {"name": "HSE06, without phonons or spin–orbit coupling", "program": "dft", "known_error": "In our tests on 44 magnetic insulators of 3d metals, HSE06 missed the measured gap, mostly an edge of absorption, by 0.7 eV on average, and was usually too wide."}, "notes": ["Excitations within a partly filled d shell can absorb light far below this gap.", "Coordinates of k are in the reciprocal axes of the conventional cell.", "The remaining notes are on the crystal's structure and ground state.", "The crystal's structure is within 0.1 Å of space group P312.", "r²SCAN+U can choose the wrong magnetic order, or give one to a crystal that really has none.", "A U can give moments to a compound with one d electron that really has none, as it does the metal SrVO₃, and VO₂, whose ions really pair.", "With a U, an order of the d orbitals can distort a crystal far more than it really does."], "caution": "The crystal's structure or ground state is in some doubt; see the notes after the results.", "values": {"band_gap_eV": 3.41, "gap_type": "direct", "valence_top_at": "zone-boundary point k = (0.5, 0.5, −0.5)", "conduction_bottom_at": "zone-boundary point k = (0.5, 0.5, −0.5)", "least_direct_gap_eV": 3.41, "sizes_of_the_largest_moments_within_atomic_spheres_μB": {"V": 0.79}}, "structure": {"cell": {"a": 5.167, "b": 8.944, "c": 5.675, "beta": 90.11}, "sites": [["K", "2a", 0, 0, 0], ["Li", "2b", 0, 0.6719, 0.5], ["V", "2b", 0, 0.3354, 0.5], ["F", "4c", 0.1238, 0.4905, 0.6817], ["F", "4c", 0.1668, 0.1954, 0.6838], ["F", "4c", 0.205, 0.8169, 0.6872]], "relaxed_in": "r²SCAN+U (U = 1 eV on V)", "starting_structure": "a calculated one from the Alexandria database"}, "ground_state": {"method": "r²SCAN+U", "program": "dft", "energy_above_hull_meV_per_atom": 11, "band_gap_eV": 1.49, "magnetic_order": "ferromagnetic", "kind_of_order_is_decided_in_this_method": false}, "notes_on_the_results": {"notes": ["Both edges belong to the majority spin.", "The remaining notes are on the crystal's structure and ground state.", "The crystal's relaxation began in space group P312 with 9 atoms in the primitive cell, and didn't keep that symmetry.", "The magnetic order is undecided, since the lowest states are too close to rank with confidence."]}, "run_times": {"this_property": ["HSE06 single point with band energies (9 atoms, 63 k-points, bands at 6 k-points, spin-polarised): 50 s on 16 vCPUs (Intel Xeon)."]}}